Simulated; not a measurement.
{"formula": "Y2RuIrAl", "space_group": "Imm2", "property": "Bader charges", "method": {"name": "r²SCAN, with Bader's analysis of the density", "program": "our DFT code", "known_error": "In our tests on over 100 crystals, our DFT code's and VASP's mean charges of an element differed by 0.01 e in the median, and by about 0.3 e at most, in perchlorates, where our DFT code's match a calculation with all the electrons."}, "notes": ["A Bader charge is not an oxidation state: in a salt it's usually smaller, and in an alloy it also counts how the atoms share the space.", "Our own script averages the atoms' charges, and gives any maximum of the density on a bond between two like atoms of a non-metal or metalloid to those atoms.", "Electrons between the atoms, as in an electride, count as an atom's unless the density has a maximum there.", "The values leave out spin–orbit coupling."], "structure": {"cell": {"a": 4.007, "b": 8.531, "c": 5.866}, "sites": [["Y", "4d", 0, 0.2985, 0], ["Ru", "2a", 0, 0, 0.2663], ["Ir", "2a", 0, 0, 0.7384], ["Al", "2b", 0, 0.5, 0.5048]], "relaxed_in": "r²SCAN", "starting_structure": "a calculated one from the Open Quantum Materials Database"}, "values": {"mean_charges_e": {"Y": 1.64, "Ru": -2.13, "Ir": -2.58, "Al": 1.44}, "mean_basin_volumes_Å3": {"Y": 15.4, "Ru": 28.3, "Ir": 30.8, "Al": 10.3}}, "ground_state": {"method": "r²SCAN", "program": "our DFT code", "energy_above_hull_meV_per_atom": 0, "magnetic_order": "none"}, "run_times": {"this_property": ["Our DFT code, r²SCAN single point with Bader charges (5 atoms, 864 k-points): 34 s on 4 vCPUs (AMD EPYC)."]}}